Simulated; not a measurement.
{"material": "amorphous Ge₈Se₅₀Te₄₂", "nominal_atomic_percent": {"Ge": 8.0, "Se": 50.0, "Te": 42.0}, "how_its_cells_were_made": "A learned potential (a NEP) cooled 6 melts of about 100 atoms (starting temperature 1200 K) at 0.7 K/ps, under 0.3 GPa, and another, PET-MAD, annealed them. VASP, in r²SCAN+rVV10 without spin, then relaxed each glass's atoms and volume at 0 K. The melts were cooled under a load, which was chosen to bring six trial glasses near their measured densities. So fast a quench leaves more disorder than a real glass has, and the composition may really crystallise or unmix.", "cell": "Number 3 of 5. One cell's values scatter about the glass's.", "atoms_in_the_cell": {"Ge": 8, "Se": 50, "Te": 42}, "structure": {"method": "A learned potential's quench, last relaxed in r²SCAN+rVV10 by our DFT code.", "cubic_cell_side_angstrom": 14.965, "positions_angstrom": {"Ge": [[3.48, 11.37, 6.71], [4.85, 12.62, 14.4], [5.48, 5.08, 4.83], [12.6, 8.26, 1.67], [10.71, 7.27, 9.24], [11.16, 1.12, 2.79], [1.5, 9.83, 9.2], [5.37, 6.0, 11.82]], "Se": [[4.01, 10.37, 14.76], [13.23, 1.46, 3.93], [9.68, 7.43, 7.12], [6.42, 13.48, 4.02], [9.05, 8.26, 10.58], [10.62, 5.07, 10.3], [5.0, 0.3, 4.93], [13.97, 2.91, 11.16], [5.39, 1.09, 1.0], [7.77, 5.15, 5.31], [9.46, 2.45, 12.5], [11.32, 4.37, 5.33], [12.58, 12.89, 11.36], [7.35, 5.02, 12.68], [7.13, 12.57, 0.02], [13.74, 2.76, 1.16], [14.41, 1.42, 9.33], [3.79, 10.24, 8.79], [9.75, 3.09, 2.34], [11.6, 11.31, 3.64], [12.17, 3.31, 7.27], [5.93, 1.53, 13.72], [4.29, 7.1, 4.94], [4.77, 4.17, 10.39], [5.52, 8.03, 10.65], [2.39, 13.45, 7.2], [3.2, 0.85, 10.32], [0.48, 7.38, 3.84], [9.34, 14.06, 9.85], [2.11, 9.98, 5.37], [2.64, 2.88, 4.92], [3.63, 6.54, 13.37], [5.37, 3.67, 2.88], [10.35, 3.28, 8.73], [4.33, 3.82, 6.55], [1.16, 8.11, 10.77], [2.58, 10.09, 12.94], [4.68, 13.27, 12.11], [12.86, 8.15, 9.39], [13.15, 9.52, 3.71], [5.6, 11.37, 5.84], [14.38, 12.98, 4.94], [7.82, 11.13, 2.81], [1.03, 11.98, 10.17], [13.46, 7.6, 13.33], [9.99, 14.43, 3.98], [12.27, 5.93, 2.08], [9.21, 11.92, 6.42], [7.27, 1.67, 7.78], [14.47, 8.56, 0.22]], "Te": [[3.51, 14.05, 1.18], [5.99, 11.17, 11.49], [9.4, 10.16, 4.47], [0.42, 3.77, 5.88], [11.83, 11.18, 14.42], [7.55, 11.25, 8.22], [13.71, 12.36, 9.12], [7.86, 0.05, 2.49], [3.71, 4.23, 14.47], [0.64, 1.06, 0.88], [5.26, 0.11, 7.45], [6.13, 7.62, 1.34], [0.8, 11.99, 13.5], [1.73, 2.19, 8.62], [11.29, 0.12, 11.21], [2.82, 4.06, 2.29], [11.7, 2.61, 14.15], [7.96, 2.66, 4.13], [8.17, 0.42, 13.23], [11.65, 6.85, 5.63], [12.49, 9.7, 12.08], [1.76, 14.02, 4.8], [0.11, 9.67, 6.96], [6.35, 4.92, 8.47], [8.91, 6.79, 13.71], [1.39, 11.85, 1.23], [1.89, 0.86, 12.54], [14.8, 5.4, 2.43], [11.28, 0.15, 0.31], [5.09, 7.38, 8.13], [14.04, 13.62, 0.86], [1.45, 5.82, 9.55], [5.91, 8.9, 3.75], [9.68, 10.7, 10.09], [13.05, 14.9, 5.97], [9.34, 0.19, 7.56], [1.45, 3.55, 12.82], [10.37, 9.14, 0.66], [13.68, 5.3, 10.16], [8.56, 6.3, 1.45], [0.75, 6.42, 6.42], [8.42, 11.65, 12.72]]}}, "density": {"method": "The volume that VASP's r²SCAN+rVV10 gave after the learned potential's quench.", "known_error": "It was about 4% under the measured density in 32 chalcogenide glasses and films.", "g_per_cm3": 4.9}, "thermal_conductivity": {"method": "Calculated by the harmonic theory of Allen and Feldman, in r²SCAN+rVV10 without spin, by our plane-wave PAW DFT code. That relaxed the cell's atoms again at its volume, to 0.003 eV/Å, and found its force constants by perturbation theory, at 300 eV and Γ. They were interpolated to 4×4×4 wavevectors. The long-ranged forces of the Born charges are left out in this cell, where the filled and empty levels at that k-point, which may be a defect's, lie within 0.5 eV, and the levels there are smeared by 0.05 eV. A mode's diffusivity sums its couplings to the others by the heat flux, and we gave that sum's delta function a Gaussian's standard deviation of 0.31 meV, which is four spacings of the lower half of the modes. The modes have Bose–Einstein statistics, and the structure is frozen at every temperature. Anharmonicity, the long free paths of sound waves, any electrons' heat and a film's interfaces are left out.", "known_error": "It usually reads low, and it failed its check on changes. For about 35 chalcogenide glasses and films at room temperature, it gave a median of about 0.75 of the measured value, and 0.6 to 1.15 for eight in ten. Most bulk selenides read about 0.7, as did Ge₂Sb₂Te₅, the best-measured film, while one laboratory's films and two Te-rich glasses mostly read high. It followed the changes among bulk Ge–Ga–Se glasses, but among like tellurides it did worse than assuming none. Other temperatures are unchecked, and many such glasses soften or crystallise below 600 K.", "cautions": ["Some of these results are doubtful; see the notes after them."], "at_300_k_w_per_m_k": 0.129, "along_x_y_and_z_at_300_k_w_per_m_k": [0.14, 0.123, 0.126], "by_temperature_w_per_m_k": {"100 K": 0.122, "150 K": 0.127, "200 K": 0.128, "250 K": 0.129, "300 K": 0.129, "400 K": 0.13, "500 K": 0.13, "600 K": 0.13}, "notes_on_the_results": {"cautions": ["In this cell, some interpolated modes away from Γ are imaginary, and are left out."]}}, "notes_on_the_results": {"remarks": ["One melt gave no relaxation. The relaxation stalled."]}, "run_times": ["r²SCAN+rVV10 relaxation, perturbation theory and Allen–Feldman sums in our DFT code (100 atoms): 3,270 s on 16 vCPUs (AMD EPYC)."]}